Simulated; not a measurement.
{"formula": "YNb2O5N", "space_group": "P1", "property": "Bader charges", "method": {"name": "r²SCAN, with Bader's analysis of the density", "program": "our DFT code", "known_error": "In our tests on over 100 crystals, our DFT code's and VASP's mean charges of an element differed by 0.01 e in the median, and by about 0.3 e at most, in perchlorates, where our DFT code's match a calculation with all the electrons."}, "notes": ["Sites are numbered by element in the order of the structure's list, and are given only where an element's atoms differ by 0.05 e or more.", "A Bader charge is not an oxidation state: in a salt it's usually smaller, and in an alloy it also counts how the atoms share the space.", "Our own script averages the atoms' charges, and gives any maximum of the density on a bond between two like atoms of a non-metal or metalloid to those atoms.", "The remaining notes are on the crystal's structure and ground state.", "The gap in r²SCAN is typically 20 to 30% too narrow, by our tests."], "caution": "The crystal's structure or ground state is in some doubt; see the notes after the results.", "structure": {"cell": {"a": 5.251, "b": 5.645, "c": 14.878, "alpha": 89.76, "beta": 89.96, "gamma": 89.88}, "sites": [["Y", "1a", 0, 0, 0], ["Y", "1a", 0.0018, 0.4835, 0.4996], ["Y", "1a", 0.5002, 0.4682, 0.0007], ["Y", "1a", 0.5061, 0.9551, 0.5001], ["Nb", "1a", 0.0686, 0.0326, 0.6647], ["Nb", "1a", 0.069, 0.5407, 0.831], ["Nb", "1a", 0.4384, 0.4165, 0.3318], ["Nb", "1a", 0.4388, 0.9157, 0.168], ["Nb", "1a", 0.5548, 0.4183, 0.6723], ["Nb", "1a", 0.5683, 0.9252, 0.8393], ["Nb", "1a", 0.9235, 0.5463, 0.1698], ["Nb", "1a", 0.9545, 0.0407, 0.3404], ["O", "1a", 0.1089, 0.8654, 0.24], ["O", "1a", 0.1121, 0.3664, 0.2574], ["O", "1a", 0.1695, 0.3224, 0.9149], ["O", "1a", 0.1711, 0.8091, 0.5842], ["O", "1a", 0.2099, 0.6765, 0.092], ["O", "1a", 0.2777, 0.7935, 0.9097], ["O", "1a", 0.2825, 0.2855, 0.5924], ["O", "1a", 0.3323, 0.6362, 0.4154], ["O", "1a", 0.3327, 0.1445, 0.0861], ["O", "1a", 0.3907, 0.0947, 0.7372], ["O", "1a", 0.6041, 0.1006, 0.2565], ["O", "1a", 0.6695, 0.6303, 0.5847], ["O", "1a", 0.7146, 0.8006, 0.0892], ["O", "1a", 0.7229, 0.2871, 0.4062], ["O", "1a", 0.7857, 0.6752, 0.9081], ["O", "1a", 0.793, 0.1547, 0.591], ["O", "1a", 0.8309, 0.8077, 0.4169], ["O", "1a", 0.8319, 0.3232, 0.0864], ["O", "1a", 0.8858, 0.359, 0.7403], ["O", "1a", 0.8959, 0.8645, 0.758], ["N", "1a", 0.2223, 0.1576, 0.4071], ["N", "1a", 0.3734, 0.5933, 0.7561], ["N", "1a", 0.607, 0.6007, 0.2386], ["N", "1a", 0.6656, 0.153, 0.9131]], "relaxed_in": "r²SCAN", "starting_structure": "a calculated one from the Materials Project"}, "values": {"mean_charges_e": {"Y": 2.28, "Nb": 2.75, "O": -1.26, "N": -1.47}, "charges_of_unlike_sites_e": {"Nb1": 2.84, "Nb2": 2.78, "Nb3": 2.75, "Nb4": 2.83, "Nb5": 2.72, "Nb6": 2.61, "Nb7": 2.77, "Nb8": 2.7, "O1": -1.27, "O2": -1.26, "O3": -1.2, "O4": -1.2, "O5": -1.32, "O6": -1.31, "O7": -1.31, "O8": -1.22, "O9": -1.22, "O10": -1.28, "O11": -1.25, "O12": -1.24, "O13": -1.3, "O14": -1.3, "O15": -1.31, "O16": -1.3, "O17": -1.24, "O18": -1.21, "O19": -1.26, "O20": -1.26, "N1": -1.53, "N2": -1.45, "N3": -1.51, "N4": -1.4}, "mean_basin_volumes_Å3": {"Y": 12.1, "Nb": 9.5, "O": 13.0, "N": 14.2}}, "ground_state": {"method": "r²SCAN", "program": "our DFT code", "energy_above_hull_meV_per_atom": 65, "magnetic_order": "none"}, "notes_on_the_results": {"notes": ["The remaining notes are on the crystal's structure and ground state.", "Another structure of this formula, one from the Materials Project in space group P1 too but with its atoms arranged differently, lies 7 meV per atom below the crystal."]}, "run_times": {"this_property": ["Our DFT code, r²SCAN single point with Bader charges (36 atoms, 100 k-points): 55 s on 16 vCPUs (Intel Xeon)."]}}